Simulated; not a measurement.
{"material": "amorphous SiO₂/largely crystalline HfO₂ with an oxide layer of 75% Li and 25% Y", "family": "dipole layers between amorphous silica and largely crystalline hafnia", "design": {"dopant": "Y", "codopant": "Li", "share": 75}, "added_cations_1e14_per_cm2": {"Li": 5.44, "Y": 1.81}, "method": "Learned potentials made this structure. NEP89 quenched the two films, and PET-MAD relaxed them, and then, with every mass set to 25 u, melted the middle of the stack at 5000 K, held it at 3200 K for 4.5 ps, cooled it to 1400 K in 9 ps and then to 100 K, and relaxed it. r²SCAN at 500 eV (PAW, Γ point, dipole correction) then relaxed it for up to 12 steps, towards 0.12 eV/Å. Atoms tagged 0 stayed where the potentials put them, and those tagged 2 moved as one body. The undoped stacks' and crystalline oxides' values were calculated beforehand in the DFT code, with the same PAW files. A threshold shift is the vacuum step of a blank, which is the same stack with a layer of HfO₂, less this stack's.", "check_against_measurements": "This method missed its check: for six elements, differences between mean shifts were 0.32 V off, where 0.25 was allowed and predicting no change gives 0.44. That supports a large change's direction, and not its size. The other quantities are unchecked. No measured shift was compared for Li. Measured with Y alone, in other stacks: −0.14 V for 0.1 nm of its oxide, and −0.22 V for 0.7 nm (Zheng et al., IEEE Transactions on Electron Devices, 2022).", "limits": "There is no silicon channel, gate metal or fixed charge, and the layer was put at the interface by hand. The potentials have no explicit long-range electrostatics. PET-MAD's energies favour large dipoles more than r²SCAN's do, so it probably exaggerates differences between layers. The slab's free faces can set its gap. The melt's height is fixed by an assumed volume for each oxide, which the added thickness mostly repeats.", "note": "This is one small glass. Its step scatters from glass to glass by 0.6 to 1.2 V, depending on the layer, so only the mean of many is a prediction. A state's shares are as the DFT code divides it among the atoms, and another division would give other shares.", "zero_of_the_shifts": "The blank only adds HfO₂ to HfO₂, which should shift nothing, yet its vacuum step lies 0.26 ± 0.05 V from that of the stack with no layer, for an unknown cause. So the zero of these shifts is unsure by about that much, and those from the blank were mostly more negative than the measured ones.", "threshold_shift_of_all_cells_V": {"mean": -0.751, "standard_error": 0.082, "cells": 127, "mean_from_the_stack_with_no_layer": -0.49}, "r2SCAN": {"vacuum_step_hafnia_less_silica_eV": -1.531, "slab_gap_eV": 4.255, "highest_filled_state_shares": {"O": 0.95, "Si": 0.01, "Hf": 0.03, "Li": 0.0, "Y": 0.01}, "lowest_empty_state_shares": {"O": 0.4, "Si": 0.0, "Hf": 0.6, "Li": 0.0, "Y": 0.0}, "threshold_shift_V": 0.764, "largest_force_left_eV_per_angstrom": 0.118, "dopants": {"Li": {"effective_coordination_number": 3.15, "oxygen_bond_angstrom": 2.008, "share_of_its_oxygens_on_Si": 0.37, "share_of_its_oxygens_on_Hf": 0.79}, "Y": {"effective_coordination_number": 5.73, "oxygen_bond_angstrom": 2.336, "share_of_its_oxygens_on_Si": 0.45, "share_of_its_oxygens_on_Hf": 0.55}}, "Si_O_Si_bridges": 42, "oxygens_on_one_Si": 12, "O_O_bonds": 0}, "structure_from_the_learned_potentials": {"cell_angstrom": [10.5, 10.5, 28.0], "elements": "O Si Si O O Si Si O O Si O O O O O O Si Si O O O O O Si O O O O O Si O O Si Si Si O O O O O Si O Si O O Si O Si O O O O O O Si Si Si O Si O Si O O O O O Si Si Si O O O O O Hf O O O O O Hf O Hf O Hf O O O O Hf O O O O O Hf O Hf Hf O Hf O O Hf Hf O O O O Hf O O Hf O O Hf Hf O Hf Hf O Hf Hf O O O Hf O O O O Hf O Hf O O Hf Hf O O O O O O O Li Li Li O O O Li Y O Y Li O Li", "tags": "10001001011011011111001100001111101001110010110010011001110010110010011122221221212122121122222112222121121211221221121211111121211221122211111111111111111111", "positions_angstrom": [[9.728, 3.336, 13.096], [0.858, 0.258, 6.621], [0.683, 7.931, 6.273], [0.767, 7.976, 7.903], [5.666, 6.253, 16.764], [5.648, 7.048, 6.528], [1.409, 3.101, 6.686], [4.736, 6.037, 12.705], [6.904, 7.275, 5.475], [2.753, 1.385, 11.851], [9.277, 9.62, 12.826], [8.52, 2.298, 8.148], [3.831, 2.245, 12.661], [4.733, 4.266, 14.55], [2.857, 6.079, 7.993], [2.816, 10.27, 11.964], [0.587, 2.597, 13.527], [8.024, 3.145, 16.115], [9.239, 7.648, 11.125], [2.288, 8.674, 9.804], [10.346, 3.455, 6.428], [1.143, 9.414, 5.739], [1.227, 1.777, 12.3], [9.336, 9.303, 11.26], [4.306, 6.373, 5.872], [8.108, 4.556, 6.927], [7.948, 8.412, 7.56], [8.141, 2.042, 5.675], [8.296, 10.123, 10.376], [7.677, 2.614, 9.513], [8.699, 5.292, 11.791], [2.434, 4.53, 10.254], [5.099, 6.88, 11.381], [8.178, 8.204, 5.939], [6.754, 0.037, 10.613], [1.36, 10.481, 8.144], [1.685, 6.778, 5.745], [2.88, 1.772, 10.268], [6.091, 9.515, 9.499], [1.695, 3.601, 14.153], [8.206, 0.493, 6.229], [6.148, 6.028, 7.676], [8.458, 3.673, 12.118], [6.993, 0.261, 7.324], [0.213, 1.443, 14.684], [2.838, 8.777, 11.32], [1.627, 2.932, 8.273], [8.802, 3.104, 6.752], [0.108, 9.595, 10.315], [5.395, 8.51, 7.257], [6.852, 3.969, 9.178], [8.739, 2.89, 10.708], [4.582, 6.122, 10.052], [9.749, 0.4, 6.743], [2.838, 5.842, 6.399], [2.729, 3.099, 9.414], [8.161, 6.468, 10.818], [6.708, 7.033, 11.226], [6.639, 9.308, 7.992], [1.596, 1.596, 6.053], [0.191, 1.687, 16.302], [2.412, 4.269, 6.113], [4.395, 8.323, 11.416], [6.586, 1.526, 9.985], [9.667, 7.594, 5.75], [8.064, 9.692, 5.234], [3.54, 5.27, 9.222], [0.899, 9.18, 8.994], [7.376, 5.182, 8.244], [8.288, 6.084, 9.247], [6.998, 3.414, 12.665], [4.055, 3.784, 8.704], [4.499, 6.587, 20.955], [4.169, 8.336, 22.766], [3.02, 10.087, 22.34], [6.978, 4.837, 22.719], [7.217, 7.13, 14.322], [9.422, 8.34, 22.763], [7.02, 10.09, 20.76], [1.453, 2.651, 16.682], [0.356, 1.337, 21.233], [1.878, 8.815, 15.175], [5.613, 4.836, 21.241], [8.994, 8.776, 15.448], [3.023, 3.087, 22.337], [1.725, 4.842, 22.716], [2.821, 5.833, 15.673], [7.026, 6.581, 20.758], [3.296, 4.135, 17.772], [6.532, 9.968, 18.524], [4.496, 3.087, 20.946], [4.495, 10.09, 20.955], [9.748, 6.591, 20.95], [1.724, 1.337, 22.706], [9.421, 4.842, 22.766], [1.94, 0.006, 18.68], [0.565, 1.493, 19.149], [8.276, 6.587, 22.343], [5.611, 1.339, 21.244], [9.419, 1.333, 22.761], [8.275, 3.088, 22.348], [8.285, 0.055, 17.926], [1.771, 3.091, 20.753], [1.736, 3.15, 18.688], [5.46, 6.18, 14.742], [7.026, 3.088, 20.761], [0.405, 8.492, 18.834], [9.747, 3.091, 20.957], [3.055, 9.388, 17.506], [9.087, 6.563, 15.125], [9.741, 10.087, 20.945], [6.98, 8.337, 22.711], [2.138, 7.177, 14.257], [1.771, 10.084, 20.752], [1.775, 6.587, 20.753], [5.063, 2.884, 18.05], [6.639, 6.418, 18.534], [4.165, 1.342, 22.765], [4.171, 9.498, 15.743], [3.023, 6.586, 22.341], [0.551, 4.816, 19.077], [3.043, 3.797, 15.643], [9.892, 6.43, 18.632], [4.282, 7.808, 14.689], [8.332, 5.286, 18.607], [3.128, 1.599, 18.707], [0.362, 4.841, 21.238], [4.434, 2.352, 16.224], [1.728, 8.339, 22.71], [7.532, 2.047, 15.058], [8.265, 7.835, 18.274], [8.274, 10.086, 22.342], [6.977, 1.341, 22.72], [9.487, 9.192, 17.34], [5.739, 8.193, 19.164], [4.168, 4.833, 22.76], [0.36, 8.341, 21.235], [5.609, 8.338, 21.241], [10.317, 6.87, 16.752], [5.866, 9.435, 16.735], [5.563, 4.774, 19.107], [5.727, 1.237, 19.051], [6.936, 3.211, 17.349], [5.197, 0.056, 14.478], [9.415, 2.537, 16.799], [3.885, 5.904, 17.485], [3.998, 4.22, 12.593], [7.998, 3.438, 19.056], [6.456, 10.429, 12.177], [8.374, 4.698, 15.575], [0.176, 6.573, 13.981], [0.116, 9.815, 14.24], [7.248, 9.519, 14.038], [0.475, 0.188, 16.956], [5.668, 2.182, 13.943], [0.216, 6.726, 12.062], [1.999, 7.74, 12.296], [1.682, 8.094, 17.001]]}, "structure_after_r2SCAN": {"cell_angstrom": [10.5, 10.5, 28.0], "elements": "O Si Si O O Si Si O O Si O O O O O O Si Si O O O O O Si O O O O O Si O O Si Si Si O O O O O Si O Si O O Si O Si O O O O O O Si Si Si O Si O Si O O O O O Si Si Si O O O O O Hf O O O O O Hf O Hf O Hf O O O O Hf O O O O O Hf O Hf Hf O Hf O O Hf Hf O O O O Hf O O Hf O O Hf Hf O Hf Hf O Hf Hf O O O Hf O O O O Hf O Hf O O Hf Hf O O O O O O O Li Li Li O O O Li Y O Y Li O Li", "tags": "10001001011011011111001100001111101001110010110010011001110010110010011122221221212122121122222112222121121211221221121211111121211221122211111111111111111111", "positions_angstrom": [[9.632, 3.256, 13.064], [0.858, 0.258, 6.621], [0.683, 7.931, 6.273], [0.767, 7.976, 7.903], [5.619, 6.1, 16.568], [5.648, 7.048, 6.528], [1.409, 3.101, 6.686], [4.823, 5.941, 12.537], [6.904, 7.275, 5.475], [2.688, 1.328, 11.733], [9.248, 9.591, 12.809], [8.52, 2.298, 8.148], [3.731, 2.193, 12.577], [4.636, 4.184, 14.388], [2.857, 6.079, 7.993], [2.741, 10.219, 11.917], [0.52, 2.511, 13.369], [7.945, 2.969, 15.892], [9.28, 7.623, 11.091], [2.289, 8.652, 9.77], [10.346, 3.455, 6.428], [1.143, 9.414, 5.739], [1.15, 1.772, 12.082], [9.333, 9.281, 11.249], [4.306, 6.373, 5.872], [8.108, 4.556, 6.927], [7.948, 8.412, 7.56], [8.141, 2.042, 5.675], [8.273, 10.091, 10.378], [7.662, 2.606, 9.496], [8.631, 5.276, 11.788], [2.549, 4.47, 10.261], [5.14, 6.877, 11.275], [8.178, 8.204, 5.939], [6.741, 0.045, 10.609], [1.36, 10.481, 8.144], [1.685, 6.778, 5.745], [2.95, 1.701, 10.161], [6.075, 9.524, 9.494], [1.605, 3.522, 14.005], [8.206, 0.493, 6.229], [6.148, 6.028, 7.676], [8.376, 3.656, 12.097], [6.993, 0.261, 7.324], [0.212, 1.297, 14.486], [2.836, 8.725, 11.282], [1.627, 2.932, 8.273], [8.802, 3.104, 6.752], [0.106, 9.599, 10.311], [5.395, 8.51, 7.257], [6.852, 3.969, 9.178], [8.7, 2.869, 10.705], [4.634, 6.14, 9.936], [9.749, 0.4, 6.743], [2.838, 5.842, 6.399], [2.789, 3.061, 9.36], [8.18, 6.467, 10.786], [6.739, 7.099, 11.123], [6.639, 9.308, 7.992], [1.596, 1.596, 6.053], [0.153, 1.541, 16.102], [2.412, 4.269, 6.113], [4.403, 8.303, 11.38], [6.571, 1.518, 9.949], [9.667, 7.594, 5.75], [8.064, 9.692, 5.234], [3.584, 5.24, 9.175], [0.899, 9.18, 8.994], [7.376, 5.182, 8.244], [8.325, 6.061, 9.225], [6.906, 3.43, 12.634], [4.082, 3.766, 8.608], [4.403, 6.429, 20.751], [4.072, 8.178, 22.562], [2.924, 9.929, 22.136], [6.881, 4.679, 22.516], [7.223, 7.095, 14.168], [9.326, 8.182, 22.559], [6.924, 9.932, 20.556], [1.41, 2.494, 16.505], [0.26, 1.179, 21.03], [1.873, 8.659, 15.07], [5.517, 4.678, 21.038], [8.982, 8.646, 15.341], [2.927, 2.928, 22.134], [1.629, 4.684, 22.512], [2.614, 5.695, 15.637], [6.93, 6.423, 20.554], [3.242, 3.982, 17.612], [6.473, 9.805, 18.318], [4.4, 2.929, 20.743], [4.398, 9.932, 20.752], [9.651, 6.432, 20.746], [1.628, 1.179, 22.502], [9.325, 4.684, 22.562], [1.895, -0.126, 18.501], [0.498, 1.341, 18.945], [8.18, 6.429, 22.139], [5.515, 1.181, 21.041], [9.323, 1.175, 22.558], [8.178, 2.93, 22.144], [8.238, -0.066, 17.784], [1.675, 2.933, 20.55], [1.672, 3.013, 18.495], [5.537, 6.024, 14.537], [6.93, 2.93, 20.558], [0.338, 8.327, 18.669], [9.651, 2.933, 20.754], [3.04, 9.248, 17.368], [9.042, 6.438, 14.941], [9.644, 9.929, 20.741], [6.884, 8.179, 22.508], [2.09, 7.013, 14.165], [1.675, 9.926, 20.549], [1.679, 6.429, 20.55], [4.994, 2.731, 17.854], [6.564, 6.275, 18.332], [4.069, 1.184, 22.562], [4.109, 9.276, 15.579], [2.927, 6.428, 22.137], [0.463, 4.649, 18.883], [2.966, 3.697, 15.475], [9.812, 6.257, 18.448], [4.24, 7.564, 14.558], [8.25, 5.131, 18.413], [3.067, 1.459, 18.535], [0.266, 4.683, 21.035], [4.369, 2.237, 16.033], [1.631, 8.181, 22.506], [7.463, 1.792, 14.888], [8.181, 7.697, 18.107], [8.178, 9.928, 22.138], [6.881, 1.183, 22.517], [9.435, 9.059, 17.226], [5.641, 8.046, 18.957], [4.071, 4.675, 22.557], [0.264, 8.183, 21.031], [5.513, 8.18, 21.038], [10.232, 6.679, 16.576], [5.896, 9.267, 16.482], [5.491, 4.628, 18.91], [5.642, 1.058, 18.838], [6.876, 3.034, 17.141], [5.027, -0.074, 14.342], [9.37, 2.411, 16.546], [3.826, 5.748, 17.293], [4.008, 4.162, 12.39], [7.901, 3.294, 18.846], [6.446, 10.524, 12.182], [8.221, 4.542, 15.334], [0.128, 6.48, 13.806], [0.093, 9.676, 14.195], [7.233, 9.55, 14.08], [0.423, 0.042, 16.753], [5.571, 2.038, 13.785], [0.278, 6.705, 11.926], [2.025, 7.633, 12.21], [1.662, 7.908, 16.91]]}, "run_times": ["melt and quench of 2 cells with the learned potential PET-MAD, 64 runs (158 atoms): 1,985 to 5,179 s each on 4 vCPUs (AMD EPYC, Intel Xeon).", "r²SCAN relaxation, 127 runs (158 atoms): 90 to 595 s each on 16 vCPUs (AMD EPYC, Intel Xeon).", "HSE06 single point, 4 runs (158 atoms): 403 to 1,016 s each on 16 vCPUs (AMD EPYC, Intel Xeon)."]}